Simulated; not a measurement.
{"kind": "a ferroelectric domain wall's energy and its barrier to moving", "material": "Hf₀.₅Zr₀.₅O₂ (ordered, in planes that alternate along c)", "phase": "the polar orthorhombic phase (Pca2₁), with its long axis a, its polar and spacer layers of oxygen stacked along b, and its polar axis c. Its non-polar parent is taken as the cubic fluorite", "condition": "on its own relaxed lattice", "wall": "180° wall on (110), with the tetragonal pattern reversed and the polar layers in register", "domains": "B is A under the operation (a,b,−c) about a cation's site of the cubic fluorite. The tetragonal pattern is the oxygen columns' alternating shift along a.", "route": "As the wall moves, the threefold oxygens pass through the cations' plane, into the next tetrahedron along c.", "method": "Plane-wave PAW DFT at 0 K, with no applied field and no zero-point energy, in our DFT code, whose builds are named with the runs below. The main method is r²SCAN+rVV10, on whose forces the structures were relaxed. The periodic cell has 180 sites and two walls, and is 55 Å long. Its first two vectors are the single domain's, and its third was free. The two domains were joined at a plane and relaxed, from 1 start. The learned potential PET-MAD then relaxed 15 shaken or shifted copies of one wall, and DFT tried 3 of the other forms that it found. The step is a climbing elastic band of 7 images, on which one wall moves by 3.64 Å to its next like place, everywhere at once. PET-MAD relaxed 4 starting paths, and DFT 1 of them, with steps that the potential proposed. For those starts and steps, a rough term for long-range electric fields was added to the potential. All that was done again in r²SCAN and PBEsol, each from its own relaxed crystal. The values in LDA and HSE06 are single points on the main method's structures, stretched to each one's own lattice, which tend to agree better than separate relaxations would. Our DFT code's energies are on a 4×3×1 k-mesh through Γ, where the relaxations had it shifted, at a cutoff of 540 eV (510 in HSE06). Its search for lower electronic states was on for each of those points, which were closed shells, without spin. A real wall moves far more easily, by small nuclei and with the help of heat.", "numerical_checks": "In a few early wurtzites and PbTiO₃, VASP's wall energies and barriers on the same structures lay within 3% of these. In 19 walls a search three times as wide changed no energy by over 0.1%, and lowered no barrier by over 3.4 mJ/m² (7%). In short cells of 17 wurtzites and PbTiO₃ the RPA's wall energies lay 3 to 14% over r²SCAN's, and its barriers within 9%. In AgI, CuI and CuBr its energies were 25 to 290% higher, and its barriers up to 41%. In nine fluorites its energies lay within 3%, but for the Pbca wall's, which were about 10 mJ/m² (35 to 71%) lower, and its barriers were up to 54% higher. In longer cells GaN's values moved by under 1%, and the energy and barrier of PbTiO₃'s 90° wall by 1.5 and 11%.", "series": ["Domain walls in Hf₀.₅Zr₀.₅O₂ (ordered, in planes that alternate along c), on its own relaxed lattice, changing the wall", "The 180° wall on (110), with the tetragonal pattern reversed and the polar layers in register, moving so that the threefold oxygens pass through the cations' plane, into the next tetrahedron along c, in crystals of the fluorite family on their own lattices, changing the crystal"], "lab_check": "No measured wall energy, barrier or binding energy was found for HfO₂ or ZrO₂, so these values are unchecked. Of the first twelve 180° walls calculated in Hf₀.₅Zr₀.₅O₂, the main method's lowest is the one that is locally Pbca, which is the one that has been imaged (PMC8814215). That is a weak test, since earlier calculations agree. A preprint's line scans find more La at two of HfO₂'s walls than in the domains (arXiv:2603.15041), and our mark, set beforehand, was that La paired with a vacancy binds by over 0.05 eV at more than half of the walls. It does so at four of the six that were calculated, one of them by only 0.07 eV, and the other two give no binding, since the vacancy hops. That too is weak, as it tests only a sign, and our rule for telling a hop was settled after those runs.", "wall_energy_mJ_per_m2": {"r²SCAN+rVV10": 163.5, "r²SCAN": 178.1, "PBEsol": 159.8, "LDA": 160.8, "HSE06": 196.9}, "barrier_to_one_step_mJ_per_m2": {"r²SCAN+rVV10": 46.4, "r²SCAN": 51.5, "PBEsol": 50.5, "LDA": 50.4, "HSE06": 54.8}, "agreement": "The methods agree on the sign of the wall's energy, and span 19% of the largest value. The methods agree on the sign of the barrier, and span 15% of the largest value.", "frame": "The wall lies in the xy plane, with the domain A above it and B below, and a step moves it upwards, so that B grows. From the non-polar parent, A's cations are shifted against its anions towards +x, and B's towards −x, and at a 90° wall both towards +z as well. A row is a line of atoms along x.", "in_r²SCAN+rVV10": {"single_domain": {"lattice_Å": {"a": 5.251, "b": 5.039, "c": 5.063}, "change_of_polarisation_as_the_wall_passes_by_Berry_phases_µC_per_cm2": 134.4}, "expansion_across_the_wall_pm": -7, "offset_of_A's_cation_lattice_from_B's_along_x_and_y_pm": [6, 3], "rows_across_the_wall": {"columns": "element, height above the wall (Å), shift along x (Å) from the middle of its four cations in the cubic parent", "rows": ["O -8.1 0.575", "O -8.1 0.002", "O -6.3 0.003", "O -6.3 0.583", "O -4.5 0.596", "O -4.5 0.001", "O -2.7 -0.008", "O -2.7 0.644", "O -0.9 0.854", "O -0.9 0.012", "O 0.9 -0.013", "O 0.9 -0.838", "O 2.8 -0.634", "O 2.8 0.011", "O 4.6 -0.001", "O 4.6 -0.594", "O 6.4 -0.581", "O 6.4 -0.003", "O 8.2 -0.002", "O 8.2 -0.577"]}, "bonds_and_charges": {"about": "An ion's neighbours are the counter-ions within 1.27 times the mean of its three shortest bonds.", "in_a_domain": {"Hf": {"ions_by_number_of_neighbours": {"7": 2}, "shortest_mean_longest_bond_Å": [2.032, 2.144, 2.233], "least_and_most_Bader_charge": [2.73, 2.73]}, "O": {"least_and_most_Bader_charge": [-1.36, -1.34]}, "Zr": {"ions_by_number_of_neighbours": {"7": 2}, "shortest_mean_longest_bond_Å": [2.032, 2.16, 2.248], "least_and_most_Bader_charge": [2.69, 2.69]}}, "within_2.9_Å_of_the_wall": {"Zr": {"ions_by_number_of_neighbours": {"7": 4}, "shortest_mean_longest_bond_Å": [2.022, 2.161, 2.305], "least_and_most_Bader_charge": [2.68, 2.69]}, "O": {"least_and_most_Bader_charge": [-1.36, -1.33]}, "Hf": {"ions_by_number_of_neighbours": {"7": 4}, "shortest_mean_longest_bond_Å": [2.02, 2.144, 2.258], "least_and_most_Bader_charge": [2.72, 2.73]}}, "the_same_at_the_top_of_the_step": {"Hf": {"ions_by_number_of_neighbours": {"6": 1, "7": 3}, "shortest_mean_longest_bond_Å": [2.007, 2.139, 2.216], "least_and_most_Bader_charge": [2.72, 2.73]}, "O": {"least_and_most_Bader_charge": [-1.36, -1.33]}, "Zr": {"ions_by_number_of_neighbours": {"7": 2}, "shortest_mean_longest_bond_Å": [1.999, 2.168, 2.355], "least_and_most_Bader_charge": [2.68, 2.69]}}}, "step": {"wall's_area_in_the_cell_Å2": 36.8, "images'_energies_meV": [0, 28, 107, 90, 77, 106, 82, 43, 0], "share_of_the_step's_dipole_by_formal_charges": [0.0, 0.05, 0.18, 0.31, 0.45, 0.65, 0.8, 0.94, 1.0], "furthest_move": "O, by 1.09 Å", "order": "The cell's 2 moving rows go partly out of step.", "field_that_would_tilt_every_image_below_the_start_to_first_order_MV_per_cm": 5.4}}, "in_r²SCAN": {"lattice_Å": {"a": 5.266, "b": 5.051, "c": 5.078}, "change_of_polarisation_as_the_wall_passes_by_Berry_phases_µC_per_cm2": 137.3}, "in_PBEsol": {"lattice_Å": {"a": 5.242, "b": 5.034, "c": 5.056}, "change_of_polarisation_as_the_wall_passes_by_Berry_phases_µC_per_cm2": 134.1}, "band_edges": {"about": "On the k-mesh, with the potentials lined up in the middles of the domains.", "r²SCAN+rVV10": {"gap_of_a_single_domain_eV": 4.517, "gap_of_the_cell_with_walls_eV": 4.545, "shifts_of_its_valence_and_conduction_edges_eV": [-0.02, 0.0]}, "HSE06": {"gap_of_a_single_domain_eV": 5.631, "gap_of_the_cell_with_walls_eV": 5.66, "shifts_of_its_valence_and_conduction_edges_eV": [-0.02, 0.0]}}, "structure_in_r²SCAN+rVV10": {"about": "The atoms within 5.5 Å of the plane where the domains were joined, in Å.", "cell": [[5.063, 0.0, 0.0], [0.0, 7.278, 0.0], [0.008, -1.339, 54.394]], "atoms": ["Hf -0.050 3.551 -4.328", "Hf -0.033 7.322 -4.462", "O -0.699 5.521 -3.815", "O 1.792 4.582 -4.673", "O 1.216 1.888 -4.638", "O 3.764 1.755 -4.722", "Zr 2.458 5.197 -2.753", "Zr 2.487 1.691 -2.904", "O 1.165 3.423 -2.451", "O 3.715 3.402 -2.647", "O -0.621 7.969 -2.541", "O 1.851 7.019 -3.459", "Hf 0.035 0.068 -0.721", "Hf -0.166 3.866 -0.848", "O -0.333 1.992 -0.097", "O 2.008 1.052 -1.047", "O 1.197 5.622 -1.121", "O 3.748 5.669 -1.023", "Zr 2.639 1.724 0.835", "Zr 2.451 5.511 0.723", "O 1.270 -0.041 1.111", "O 3.811 -0.078 1.017", "O 0.476 4.470 1.026", "O 2.840 3.586 0.040", "Hf -0.003 3.886 2.900", "Hf 0.024 0.388 2.747", "O 0.632 5.825 3.399", "O 3.132 4.845 2.522", "O 1.306 2.152 2.453", "O 3.848 2.179 2.634", "Zr 2.528 5.542 4.453", "Zr 2.541 2.028 4.330", "O 1.261 3.694 4.624", "O 3.807 3.822 4.717", "O 0.692 0.945 4.657", "O 3.204 0.045 3.758"]}, "run_times": ["r²SCAN+rVV10 relaxation of the unit cell in our DFT code, with starts or steps proposed by the learned potential PET-MAD, and its Berry phases (12 atoms): 55 s on 8 vCPUs (AMD EPYC).", "r²SCAN+rVV10 relaxations and elastic bands of a clean wall in our DFT code, with starts or steps proposed by the learned potential PET-MAD (180 atoms): 6,229 s on 16 vCPUs (AMD EPYC).", "r²SCAN+rVV10 single points in our DFT code, with a search for lower electronic states (180 atoms): 1,411 s on 16 vCPUs (AMD EPYC).", "LDA relaxation of the unit cell in our DFT code, with starts or steps proposed by the learned potential PET-MAD, and its Berry phases (12 atoms): 55 s on 8 vCPUs (AMD EPYC).", "LDA single points in our DFT code, with a search for lower electronic states (180 atoms): 457 s on 16 vCPUs (AMD EPYC).", "HSE06 relaxation of the unit cell in our DFT code, with starts or steps proposed by the learned potential PET-MAD (12 atoms): 60 s on 8 vCPUs (AMD EPYC).", "HSE06 single points in our DFT code, with a search for lower electronic states (180 atoms): 185 s on one H200.", "r²SCAN relaxation of the unit cell in our DFT code, with starts or steps proposed by the learned potential PET-MAD, and its Berry phases (12 atoms): 61 s on 8 vCPUs (AMD EPYC).", "r²SCAN relaxations and elastic bands of a clean wall in our DFT code, with starts or steps proposed by the learned potential PET-MAD (180 atoms): 4,872 s on 16 vCPUs (AMD EPYC).", "r²SCAN single points in our DFT code, with a search for lower electronic states (180 atoms): 1,805 s on 16 vCPUs (Intel Xeon).", "PBEsol relaxation of the unit cell in our DFT code, with starts or steps proposed by the learned potential PET-MAD, and its Berry phases (12 atoms): 62 s on 8 vCPUs (AMD EPYC).", "PBEsol relaxations and elastic bands of a clean wall in our DFT code, with starts or steps proposed by the learned potential PET-MAD (180 atoms): 4,835 s on 16 vCPUs (AMD EPYC).", "PBEsol single points in our DFT code, with a search for lower electronic states (180 atoms): 384 s on 16 vCPUs (AMD EPYC)."]}